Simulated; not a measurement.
{"formula": "Sr3RhRu2O9", "space_group": "P-3m1", "property": "magnetic ordering temperature, exchange couplings and magnons", "method": {"name": "r²SCAN linear response, with a classical Monte Carlo", "program": "The DFT code and UppASD 6.0.2"}, "notes": ["These values belong to the calculated collinear order, which may well not be the real one, and another order would have others.", "The spins are turned slightly, with all the electrons free to relax, and the energy is mapped on E = −Σ J e·e over pairs of unit vectors, so a positive J favours parallel spins.", "The Curie–Weiss temperature is much rougher than an ordering temperature, and can have the wrong sign where couplings compete.", "A coupling's neighbours are the number of such pairs that an atom of its first site has, on average.", "An element's sites are numbered as they come in the structure.", "The remaining notes are on the crystal's structure and ground state.", "Without a U, r²SCAN can turn an insulating oxide or halide with moments into a metal.", "The ground state leaves out spin–orbit coupling, which is strong on Rh and Ru, and can change or remove the moments, and with them the order and any gap.", "r²SCAN can give a metal moments that are too large, or that the real one lacks, and can choose the wrong order."], "caution": "Some of these results are doubtful; see the notes after them.", "values": {"curie_temperature_K": 502, "mean_field_temperature_K": 751, "curie_weiss_temperature_K": 139, "model_keeps_the_order": true, "magnon_bandwidth_meV": 1360, "spin_wave_stiffness_meV_Å2": 466, "exchange_stiffness_pJ_per_m": 5.9, "mean_spins_with_what_they_induce_μB": {"Rh": 0.48, "Ru": 2.7}, "chief_couplings": [{"pair": "Rh–Ru", "distance_Å": 3.94, "neighbours": 6, "J_meV": 43.4}, {"pair": "Rh–Ru", "distance_Å": 5.59, "neighbours": 6, "J_meV": -1.1}, {"pair": "Ru–Ru", "distance_Å": 3.96, "neighbours": 3, "J_meV": 12.9}, {"pair": "Ru–Ru", "distance_Å": 5.58, "neighbours": 3, "J_meV": -8.0}, {"pair": "Ru–Ru", "distance_Å": 5.58, "neighbours": 6, "J_meV": -3.3}]}, "structure": {"cell": {"a": 5.578, "c": 6.842}, "sites": [["Sr", "1a", 0, 0, 0], ["Sr", "2d", "1/3", "2/3", 0.3374], ["Rh", "1b", 0, 0, 0.5], ["Ru", "2d", "1/3", "2/3", 0.8321], ["O", "3e", 0.5, 0, 0], ["O", "6i", 0.168, 0.832, 0.671]], "relaxed_in": "r²SCAN", "starting_structure": "a calculated one from the Alexandria database"}, "ground_state": {"method": "r²SCAN", "program": "dft", "energy_above_hull_meV_per_atom": 36, "magnetic_order": "ferromagnetic"}, "notes_on_the_results": {"notes": ["An oxide or a halide without a gap is often a false metal, whose couplings can be far from the real crystal's.", "In this calculation it is a metal. The moments on O1 (0.22 μB) and O2 (0.17 μB) count as induced, and not as spins. Induced moments are by Hirshfeld's partitioning.", "All of one atom's couplings add up to: Rh +289, Ru +120 meV. The model fades them out between 12 and 24 Å, and each sum is of the faded ones, though the chief couplings are given whole.", "In the model this order is stable against every small turn, so no spiral, canting or other order lies lower.", "Pairs with the small moments of Rh carry 75% of the couplings. Such moments change their size as they turn, which the model leaves out, so the temperatures are rough.", "The magnons are from linear spin-wave theory without anisotropy. The higher magnons would be broadened by the electrons' spin flips.", "The response is on a k-mesh of 486 points, with a smearing of 0.1 eV.", "A metal's distant couplings converge slowly. In our test on 142 metals of up to 16 atoms, by the force theorem, a k-mesh 1.5 times as fine, with the couplings faded out by 36 Å, changed the mean-field temperature by a median 1%. It changed those stiffnesses and magnon speeds that we would give as values by a median 3%, and one in ten by over 14%, and it reversed the order's stability against small turns in 9 of the metals."]}, "run_times": {"this_property": ["r²SCAN single point (15 atoms, 100 k-points, spin-polarised, light settings): 13 s on 4 vCPUs (Intel Xeon).", "r²SCAN single point with exchange couplings (15 atoms, 486 k-points, spin-polarised): 7.0 min on 8 vCPUs (Intel Xeon).", "UppASD, classical Heisenberg Monte Carlo temperature scan with the model's ground state and spin waves (3 spins and 1,392 couplings per cell, supercells of some thousands of spins): 6.3 min on 2 vCPUs (AMD EPYC).", "Together these used 70 vCPU-minutes."]}}